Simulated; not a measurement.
{"material": "Two layers of PtSe₂, antiparallel, in a vertical field", "series": ["Two layers of PtSe₂, antiparallel: the vertical field changes"], "method": "Plane-wave PAW DFT in VASP, for free-standing layers, in r²SCAN+rVV10, rev-vdW-DF2 and LDA at 400 eV and 12×12 k-points. Each method's structures were relaxed with no field or carriers, and their atoms are held, so only the electrons respond. A uniform field is applied across the layers, with a dipole correction. The stated field is the one in the vacuum, which is D/ε₀, and is positive upward. HSE06 gives single points on the r²SCAN+rVV10 structures, at 350 eV and 9×9 k-points. Levels are generalised Kohn–Sham ones, on the mesh and the lines of symmetry, or for HSE06 on its mesh and at the main method's edges and valleys. There is no spin or spin–orbit coupling. Each layer's type of structure is assumed, and it may never have been made in that form. The FFT grids are set by hand, so that compared runs share them, and VASP warns wherever one is under its accurate size.", "definitions": "A stacking's letters are its planes' sites from the bottom, with capitals for the anions and a space between layers. Two layers are parallel if the sites run the same way from the first plane of each to its second. In the eclipsed stacking the facing anions lie over each other, and the hollow ones are a third and two thirds of the cell's long diagonal from it. The bridge lies midway between the hollows. The second hollow is the first's mirror image, and so has these gaps and energies, and the opposite steps, at the opposite fields. The potential's step is the electrostatic potential in the vacuum above less that below, and so is positive where the dipole points up. Here the applied field's own drop is taken out, so the step has the layers' own dipole and the induced one. The screened thickness is the step's slope against the field, which for a uniform slab is its thickness times 1 − 1/ε. A gap is null where it wasn't calculated, or where the vacuum's own levels come near the conduction edge. Each list runs over the stated points.", "known_errors": ["The response to a field wasn't checked against measurements. With no field, r²SCAN+rVV10's steps are 10% off measured ones in bilayers and 20% in thicker stacks, for BN and dichalcogenides. It puts MoS₂'s above those of WS₂, MoSe₂ and WSe₂, where the one study of all four puts it lowest.", "With the atoms held, the lattice's own response is missing.", "Band edges and gaps weren't checked against measurements. These methods' gaps, HSE06's included, are usually under a free layer's quasiparticle gap."], "fields_V_per_nm": [-2, -1, -0.4, 0, 0.4, 1, 2], "first hollow (AbC AcB)": {"potential's_step_mV": {"r²SCAN+rVV10": [-1922.6, -920.7, -319.9, 80.6, 481.3, 1081.9, 2083.4], "LDA": [-1868.3, -879.2, -285.8, 109.7, 505.2, 1098.5, 2087.3], "HSE06": [-1889.7, null, null, 85.2, null, null, 2059.8]}, "screened_thickness_A": {"r²SCAN+rVV10": 10.02, "LDA": 9.89, "HSE06": 9.87}, "gap_eV": {"r²SCAN+rVV10": [0.835, 0.843, 0.847, 0.848, 0.85, 0.851, 0.851], "LDA": [0.386, 0.389, 0.391, 0.392, 0.393, 0.394, 0.395], "HSE06": [1.207, null, null, 1.224, null, null, 1.226]}}, "energies_meV_per_cell": {"the bridge over the first hollow (AbC AcB)": {"r²SCAN+rVV10": [23.95, 24.54, 24.87, 25.08, 25.29, 25.59, 26.05], "LDA": [35.25, 36.07, 36.52, 36.81, 37.09, 37.49, 38.09]}}, "r²SCAN+rVV10_structure_of_the_first_hollow": {"cell_A": [[3.1932, -1.8436, 0.0], [3.1932, 1.8436, 0.0], [0.0, 0.0, 23.0]], "fractional_positions": {"Se": "0.0000 0.0000 0.3199; 0.6667 0.6667 0.4352; 0.0000 0.0000 0.5647; 0.3333 0.3333 0.6801", "Pt": "0.3333 0.3333 0.3778; 0.6667 0.6667 0.6223"}}, "run_times": ["r²SCAN+rVV10 relaxation in VASP, 3 runs (3 to 6 atoms): 47 to 256 s each on 8 vCPUs (AMD EPYC, Intel Xeon).", "r²SCAN+rVV10 relaxation in VASP (6 atoms): 481 s on 16 vCPUs (AMD EPYC).", "r²SCAN+rVV10 single point and bands in a field in VASP, 6 runs (6 atoms): 68 to 262 s each on 16 vCPUs (AMD EPYC).", "r²SCAN+rVV10 single point and bands in VASP (6 atoms): 85 s on 16 vCPUs (AMD EPYC).", "r²SCAN+rVV10 single point and bands in a field in VASP, 6 runs (6 atoms): 68 to 155 s each on 32 vCPUs (AMD EPYC).", "r²SCAN+rVV10 single point and bands in VASP (6 atoms): 83 s on 32 vCPUs (AMD EPYC).", "rev-vdW-DF2 relaxation in VASP, 3 runs (3 to 6 atoms): 85 to 305 s each on 8 vCPUs (AMD EPYC, Intel Xeon).", "rev-vdW-DF2 single point and bands in a field in VASP, 6 runs (6 atoms): 67 to 145 s each on 8 vCPUs (AMD EPYC, Intel Xeon).", "rev-vdW-DF2 single point and bands in VASP (6 atoms): 58 s on 8 vCPUs (Intel Xeon).", "rev-vdW-DF2 single point and bands in a field in VASP, 6 runs (6 atoms): 70 to 128 s each on 16 vCPUs (AMD EPYC).", "rev-vdW-DF2 single point and bands in VASP (6 atoms): 71 s on 16 vCPUs (AMD EPYC).", "LDA relaxation in VASP, 3 runs (3 to 6 atoms): 50 to 245 s each on 8 vCPUs (AMD EPYC, Intel Xeon).", "LDA single point and bands in a field in VASP, 6 runs (6 atoms): 42 to 91 s each on 8 vCPUs (AMD EPYC, Intel Xeon).", "LDA single point and bands in VASP (6 atoms): 61 s on 8 vCPUs (AMD EPYC).", "LDA single point and bands in a field in VASP, 6 runs (6 atoms): 56 to 85 s each on 16 vCPUs (AMD EPYC, Intel Xeon).", "LDA single point and bands in VASP (6 atoms): 51 s on 16 vCPUs (AMD EPYC).", "HSE06-D3(BJ) single point in VASP, 3 runs (6 atoms): 277 to 336 s each on 32 vCPUs (AMD EPYC, Intel Xeon)."]}